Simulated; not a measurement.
{"formula": "Ca5Sn2As6", "space_group": "Pbam", "property": "relaxed structure and formation energy", "method": {"name": "r²SCAN+rVV10", "program": "dft"}, "notes": ["A learned potential took the relaxation's first steps, and DFT finished it. No distortion of lower symmetry was looked for, except any that an order of spins or orbitals brings, so the crystal may be unstable against one.", "The values with spin–orbit coupling rest on a further run, with no atom moved. All the others leave it out.", "The hull is built from a list of measured and predicted phases of these elements, in the same method. Most of those were relaxed by a learned potential and then loosely by DFT, which in a few left the potential's cell as it was.", "A label such as Ca1 counts that element's sites, in the structure's order.", "A crystal with this formula and space group has been made, but this one began from another, predicted structure, and needn't have the same arrangement of atoms."], "caution": "Some of these results are doubtful; see the notes after them.", "structure": {"cell": {"a": 11.37, "b": 14.124, "c": 4.129}, "sites": [["Ca", "2a", 0, 0, 0], ["Ca", "4g", 0.0722, 0.2482, 0], ["Ca", "4g", 0.1596, 0.5134, 0], ["Sn", "4h", 0.1776, 0.7252, 0.5], ["As", "4g", 0.1826, 0.8416, 0], ["As", "4h", 0.0006, 0.6109, 0.5], ["As", "4h", 0.1522, 0.0979, 0.5]], "relaxed_in": "r²SCAN+rVV10", "before_relaxation": {"source": "a calculated one from the Alexandria database", "space_group": "Pbam", "cell": {"a": 11.514, "b": 14.225, "c": 4.185}, "sites": [["Ca", "2a", 0, 0, 0], ["Ca", "4g", 0.0704, 0.2513, 0], ["Ca", "4g", 0.1642, 0.516, 0], ["Sn", "4h", 0.1781, 0.7266, 0.5], ["As", "4g", 0.1841, 0.8436, 0], ["As", "4h", 0.0041, 0.605, 0.5], ["As", "4h", 0.148, 0.1011, 0.5]]}}, "values": {"formation_energy_eV_per_atom": -1.044, "energy_above_hull_meV_per_atom": 11, "cohesive_energy_eV_per_atom": 3.84, "band_gap_eV": 0.27, "gap_is_direct": false, "least_direct_gap_eV": 0.29, "density_g_per_cm3": 4.44, "volume_Å3_per_atom": 25.5, "magnetic_order": "none", "formation_energy_with_spin_orbit_eV_per_atom": -1.044, "band_gap_with_spin_orbit_eV": 0.25, "least_direct_gap_with_spin_orbit_eV": 0.25, "dimensions_of_bonding": 3, "is_polar": false, "nearest_neighbours_Å": {"Sn–As": 2.58, "Ca–As": 2.99}, "neighbours": {"Ca1": "6 As (4 at 3.03 and 2 at 3.05 Å) [CaAs₆ octahedron, angles 86 to 94°]", "Ca2": "6 As at 2.99 to 3.16 Å [CaAs₆ octahedron, angles 84 to 94°]", "Ca3": "7 As at 3.02 to 3.26 Å", "Sn": "4 As (1 at 2.58 and 3 at 2.64 Å) [SnAs₄ tetrahedron, angles 98 to 114°]", "As1": "2 Sn at 2.64 Å (103° apart) and 4 Ca at 3.02 to 3.16 Å", "As2 and As3": "1 Sn at 2.58 to 2.64 Å and 6 Ca at 2.99 to 3.26 Å"}, "shortest_distances_of_other_pairs_Å": {"Ca–Sn": 3.53, "Ca–Ca": 3.6}, "lowest_mixture_of_other_formulas": [{"formula": "CaAs", "space_group": "P-62m", "share_of_atoms": 0.615, "formation_energy_eV_per_atom": -1.292, "structure_is_from": "the Materials Project"}, {"formula": "CaSn2As2", "space_group": "R-3m", "share_of_atoms": 0.385, "formation_energy_eV_per_atom": -0.631, "structure_is_by_analogy": true}], "energy_above_that_mixture_meV_per_atom": -6}, "notes_on_the_results": {"notes": ["With a gap as narrow as this crystal's, r²SCAN+rVV10 can put the wrong valley lowest, as it does in Ge.", "Through its 6 As, Ca1 shares faces with 4 Ca, edges with 2 Ca, and corners with 10 Ca (Ca–As–Ca 127 to 158°) and 8 Sn. Through its 6 As, Ca2 shares faces with 2 Ca, edges with 4 Ca and 4 Sn, and corners with 12 Ca (Ca–As–Ca 127 to 158°). Through its 7 As, Ca3 shares faces with 5 Ca, edges with 4 Ca and 2 Sn, and corners with 9 Ca and 4 Sn. Through its 4 As, Sn shares edges with 6 Ca, and corners with 8 Ca and 2 Sn (Sn–As–Sn 103°).", "The formation energy is relative to fcc Ca, grey Sn and grey As.", "The crystal lies 11 meV per atom above another structure of this formula, one from the Materials Project in space group Pbam too but with its atoms arranged differently. That structure has a formation energy of −1.055 eV per atom and 25.4 Å³ per atom, and is listed with 26 atoms in its primitive cell. On its own mesh of k-points, that structure's gap is 0.6 eV in r²SCAN+rVV10 (a full calculation, which looks between those k-points, may find it up to 1 eV narrower, or closed).", "No moments survive from a start with parallel spins.", "The band gap is indirect, from the zone-boundary point k = (0.5, 0.5, 0) to Γ. The least direct gap lies at Γ. Here k is in the reciprocal axes of the conventional cell.", "Spin–orbit coupling changes the gap by at most a third, and on average narrows the direct gaps by under a third of the least one, so the bands are taken not to be inverted by it. Its band edges weren't searched for again with spin–orbit coupling, so its gap with that may be too wide.", "In r²SCAN+rVV10, a gap as narrow as this crystal's is often half the real one, or less."], "on_the_method": {"known_error": "On compounds with a large volume per atom in our tests, it missed measured formation enthalpies by 0.06 eV per atom and volumes by 1.7% on average. Its competing phases and elements may have used any of our builds. Put on one zero, their energies agreed within 0.13 meV per atom in nine of ten, but about one magnetic run in fifty ended in another state."}}, "run_times": {"relaxation_and_ground_state": ["The learned potential PET-MAD, first guess at the structure, which DFT may not use (26 atoms): 12 s on 4 vCPUs (Intel Xeon).", "r²SCAN+rVV10 single point, 3 runs (26 atoms): from 25 s (20 k-points, light settings) to 45 s (12 k-points, spin-polarised) on 4 vCPUs (Intel Xeon), summing to 1.7 min.", "r²SCAN+rVV10 single point, 2 runs (26 atoms): 9 s (56 k-points) and 14 s (20 k-points, spin-polarised, light settings) on 16 vCPUs.", "r²SCAN+rVV10 relaxation (26 atoms, 32 k-points, 7 steps): 35 s on 16 vCPUs (Intel Xeon).", "r²SCAN+rVV10 single point with band energies, 2 runs (26 atoms, 40 k-points): 22 s (bands at 25 k-points) and 43 s (bands at 74 k-points) on 16 vCPUs (Intel Xeon).", "r²SCAN+rVV10+SOC single point with band energies (26 atoms, 20 k-points, bands at 12 k-points): 48 s on 16 vCPUs (Intel Xeon).", "Together these used 53 vCPU-minutes."]}}